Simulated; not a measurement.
{"formula": "Rb2B12H12", "space_group": "Fm-3", "property": "elastic stiffness", "method": {"name": "r²SCAN, from the stresses under strains of about 1% with the atoms relaxed, at 0 K", "program": "dft", "known_error": "In our tests of r²SCAN on semiconductors and insulators without moments, the bulk modulus was typically 6% from the measured one (167 crystals), and the shear modulus 4%, mostly too high (57)."}, "notes": ["The constants are the independent ones, in Voigt's notation.", "The first three moduli are a polycrystal's, as Hill's means of Reuss's and Voigt's bounds, and they give the sound speeds and the Debye temperature. The hydrostatic bulk modulus is a single crystal's, in the limit of zero pressure. The minimum conductivity is Cahill's estimate of what vibrations alone would carry in the same solid fully disordered, at high temperature, and isn't the crystal's.", "An elastically stable crystal can still have unstable vibrations.", "The remaining notes are on the crystal's structure and ground state.", "The gap in r²SCAN is typically 20 to 30% too narrow, by our tests."], "structure": {"cell": {"a": 10.843}, "sites": [["Rb", "8c", 0.25, 0.25, 0.25], ["B", "48h", 0, 0.0816, 0.1326], ["H", "48h", 0, 0.1384, 0.2273]], "relaxed_in": "r²SCAN", "starting_structure": "a measured one from the Crystallography Open Database"}, "values": {"bulk_modulus_GPa": 12.1, "shear_modulus_GPa": 6.1, "young_modulus_GPa": 15.6, "poisson_ratio": 0.28, "elastically_stable": true, "elastic_constants_GPa": {"C11": 19.4, "C12": 8.4, "C44": 6.5}, "density_g_per_cm3": 1.63, "hydrostatic_bulk_modulus_GPa": 12.1, "bulk_modulus_bounds_GPa": [12.1, 12.1], "shear_modulus_bounds_GPa": [6.1, 6.1], "universal_anisotropy_index": 0.01, "bulk_over_shear_modulus": 1.98, "young_moduli_along_x_y_z_GPa": [14.3, 14.3, 14.3], "linear_compressibilities_along_x_y_z_per_TPa": [27.6, 27.6, 27.6], "longitudinal_sound_speed_km_per_s": 3.52, "transverse_sound_speed_km_per_s": 1.93, "mean_sound_speed_km_per_s": 2.16, "debye_temperature_K": 278, "minimum_lattice_thermal_conductivity_W_per_m_K": 0.77}, "ground_state": {"method": "r²SCAN", "program": "dft", "energy_above_hull_meV_per_atom": 0, "magnetic_order": "none"}, "run_times": {"this_property": ["r²SCAN relaxation in a fixed cell for the elastic constants, 3 runs (26 atoms, 4×4×4 k-mesh): from 5 s (1 step) to 11 s (4 steps) on 16 vCPUs (AMD EPYC), summing to 27 s."]}}